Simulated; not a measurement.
{"material": "amorphous Be₂Ga₂O₅ on InP", "family": "amorphous insulators on silicon, germanium and other cubic channels", "design": {"channel": "InP", "host": "Be", "guest": "Ga", "share": 0.5, "nitrogen": 0}, "what": "one cell of amorphous Be₂Ga₂O₅", "formula": "Be30Ga30O75", "method": "Quenched from the melt with the learned potential PET-MAD, which also gave the vibrations, and relaxed with its cell in r²SCAN (our DFT code). The gap with vibrations is from one snapshot, so its difference from the gap at rest is noisy. A gap is at Γ. It passes over one filled level for every 20 anions, and up to as many empty ones that are spread over fewer than ten atoms. The optical permittivity is from r²SCAN in VASP.", "check_against_measurements": {"summary": "This method failed its check, against internal photoemission from one group on 12 channels and photoemission from seven groups on silicon. Between channels, a change in the insulator's conduction edge over the channel's valence edge was 0.68 eV off (root mean square), where 0.5 was allowed and predicting no change gives 0.70. A change of insulator was 0.69 eV off for electrons, against 0.64, and 0.87 for holes, against 0.92. Without silica, both were about twice as far off as predicting no change. Against internal photoemission, the conduction edges of insulators other than silica lay 0.5 eV too low on silicon, on average, and 0.5 eV too high on germanium. Barriers for holes were 0.7 eV too high on average, and Al₂O₃'s and HfO₂'s on silicon 0.9 to 2.3 eV too high. Nine of the alloy channels weren't compared, SiGe among them. The channel's gap, which the barrier for electrons subtracts, is unchecked, as are the density, the permittivity and the bonds.", "properties": {}}, "caveats": ["By our own rule, a cell is partly crystallised if its cations' strongest Bragg peak is over half a perfect crystal's. Glassy ones have 0.15 to 0.4 of it, and some lie between.", "The hybrid's gaps of these glasses can miss those of real films by about 2 eV either way. Silica's is 9.9 eV against a measured 8.9 (Afanas'ev and Stesmans, 2000)."], "quench_ps": 14.7, "partly_crystallised": false, "density_g_cm3": 3.792, "optical_permittivity_zz": 2.903, "gap_ev": {"r2scan": 3.286, "hse06": 4.453, "dielectric_dependent_pbe0": 6.155, "dielectric_dependent_pbe0_with_vibrations": 5.922}, "cations": {"Be": {"anions_around": 3.5, "median_bond_angstrom": 1.597}, "Ga": {"anions_around": 4.2, "median_bond_angstrom": 1.871}}, "largest_force_left_ev_angstrom": 0.043, "structure_from_learned_potential": {"lattice_angstrom": [[11.585, 0.0, 0.0], [0.0, 11.585, 0.0], [0.0, 0.0, 11.585]], "sites_fractional": [["O", 0.176, 0.3585, 0.5484], ["O", 0.2904, 0.0574, 0.5156], ["Ga", 0.9805, 0.7661, 0.8134], ["O", 0.1492, 0.7454, 0.3251], ["O", 0.0554, 0.0408, 0.8771], ["Ga", 0.2915, 0.3767, 0.0385], ["O", 0.5378, 0.749, 0.3629], ["Be", 0.0597, 0.1168, 0.7559], ["Be", 0.5712, 0.0304, 0.0043], ["O", 0.9517, 0.3506, 0.4284], ["O", 0.3263, 0.6859, 0.8016], ["Be", 0.8462, 0.6572, 0.6721], ["Be", 0.3523, 0.1393, 0.9935], ["Ga", 0.3465, 0.1036, 0.6533], ["O", 0.5893, 0.3683, 0.9506], ["O", 0.6208, 0.6016, 0.509], ["Ga", 0.9311, 0.2743, 0.8589], ["Ga", 0.8853, 0.1764, 0.105], ["O", 0.3867, 0.9346, 0.3265], ["Be", 0.9968, 0.962, 0.1396], ["O", 0.9762, 0.9865, 0.2799], ["O", 0.163, 0.6196, 0.1383], ["Ga", 0.8935, 0.5344, 0.9162], ["O", 0.3554, 0.2523, 0.7108], ["Be", 0.1989, 0.3563, 0.2276], ["O", 0.1579, 0.6208, 0.5485], ["O", 0.2116, 0.0833, 0.3044], ["O", 0.7205, 0.4379, 0.1264], ["O", 0.4561, 0.0641, 0.9513], ["Be", 0.1928, 0.6353, 0.2681], ["O", 0.6064, 0.7747, 0.1381], ["O", 0.6649, 0.0366, 0.9129], ["O", 0.0099, 0.8217, 0.1537], ["Be", 0.0337, 0.3877, 0.0639], ["O", 0.8718, 0.9168, 0.5461], ["O", 0.6253, 0.4006, 0.6223], ["Be", 0.1921, 0.014, 0.8394], ["Ga", 0.4782, 0.7067, 0.0735], ["Be", 0.9761, 0.8263, 0.5234], ["Ga", 0.4807, 0.2936, 0.8426], ["O", 0.8344, 0.5336, 0.6083], ["Ga", 0.8001, 0.8852, 0.6886], ["O", 0.3086, 0.5222, 0.9918], ["Ga", 0.4591, 0.0292, 0.2272], ["Be", 0.9024, 0.4663, 0.7005], ["O", 0.7316, 0.8795, 0.2807], ["Ga", 0.4046, 0.9444, 0.861], ["Be", 0.3801, 0.5103, 0.2574], ["Be", 0.6537, 0.8969, 0.1719], ["O", 0.7175, 0.3754, 0.3922], ["Ga", 0.8443, 0.0891, 0.5907], ["O", 0.156, 0.341, 0.1024], ["Ga", 0.4872, 0.7086, 0.8288], ["Ga", 0.8254, 0.2577, 0.4316], ["Be", 0.0548, 0.6135, 0.6296], ["O", 0.3785, 0.2731, 0.9634], ["Be", 0.0305, 0.8056, 0.2909], ["O", 0.8142, 0.0972, 0.4294], ["O", 0.7471, 0.5911, 0.288], ["O", 0.7439, 0.7448, 0.6512], ["Ga", 0.2399, 0.4941, 0.4918], ["O", 0.5428, 0.6474, 0.6975], ["O", 0.4376, 0.1449, 0.3424], ["O", 0.0274, 0.511, 0.7112], ["O", 0.4597, 0.4571, 0.8027], ["O", 0.8893, 0.8953, 0.8216], ["Ga", 0.7214, 0.4775, 0.5141], ["Ga", 0.2017, 0.7605, 0.474], ["Be", 0.0831, 0.2978, 0.4566], ["Be", 0.1238, 0.083, 0.9871], ["O", 0.5699, 0.3035, 0.1845], ["O", 0.9419, 0.7952, 0.3921], ["Ga", 0.1241, 0.036, 0.5611], ["Be", 0.9218, 0.0176, 0.9039], ["O", 0.2134, 0.4338, 0.7941], ["O", 0.8523, 0.4082, 0.8145], ["O", 0.1935, 0.074, 0.7107], ["O", 0.1147, 0.0447, 0.1114], ["O", 0.1275, 0.3237, 0.3267], ["Ga", 0.8531, 0.9364, 0.3743], ["Be", 0.2249, 0.0773, 0.176], ["O", 0.241, 0.1021, 0.933], ["O", 0.5224, 0.8453, 0.8868], ["O", 0.1099, 0.8779, 0.5326], ["O", 0.9407, 0.2169, 0.249], ["Ga", 0.6054, 0.0621, 0.7676], ["Be", 0.6573, 0.324, 0.0666], ["Be", 0.2871, 0.6308, 0.0804], ["Ga", 0.4714, 0.6174, 0.4348], ["O", 0.1003, 0.7343, 0.9133], ["O", 0.8522, 0.1367, 0.8542], ["O", 0.7133, 0.0144, 0.6654], ["Ga", 0.6726, 0.7277, 0.2841], ["Ga", 0.5054, 0.4966, 0.6513], ["O", 0.9856, 0.067, 0.6574], ["O", 0.5833, 0.0033, 0.1355], ["Be", 0.5475, 0.4866, 0.9215], ["O", 0.3908, 0.6158, 0.1726], ["Ga", 0.0553, 0.1194, 0.3172], ["O", 0.066, 0.1577, 0.4712], ["O", 0.5942, 0.2209, 0.7531], ["Ga", 0.6332, 0.4337, 0.2638], ["Ga", 0.8435, 0.5275, 0.1742], ["O", 0.359, 0.7464, 0.4657], ["O", 0.9672, 0.2776, 0.0118], ["O", 0.3281, 0.7493, 0.0166], ["O", 0.9758, 0.7259, 0.6443], ["Ga", 0.2025, 0.3073, 0.699], ["O", 0.4994, 0.4976, 0.3264], ["Be", 0.6733, 0.2834, 0.6619], ["O", 0.7383, 0.211, 0.047], ["Ga", 0.431, 0.2541, 0.2307], ["Be", 0.4273, 0.8231, 0.3802], ["O", 0.9028, 0.0238, 0.0491], ["O", 0.2578, 0.8954, 0.8449], ["Be", 0.3213, 0.0622, 0.3849], ["Ga", 0.0455, 0.6976, 0.0659], ["O", 0.7846, 0.2441, 0.598], ["O", 0.3929, 0.5149, 0.5436], ["O", 0.2655, 0.5416, 0.3402], ["O", 0.8953, 0.6217, 0.0528], ["O", 0.3363, 0.3785, 0.2056], ["O", 0.971, 0.4374, 0.188], ["O", 0.0641, 0.2555, 0.7672], ["O", 0.0395, 0.4738, 0.9439], ["O", 0.3514, 0.1241, 0.1364], ["Be", 0.992, 0.3477, 0.2915], ["Be", 0.0896, 0.4706, 0.8218], ["O", 0.8668, 0.6498, 0.8139], ["Be", 0.7502, 0.1334, 0.9399], ["Be", 0.2522, 0.77, 0.8994], ["Be", 0.6377, 0.6823, 0.6145], ["O", 0.5378, 0.614, 0.9512], ["Ga", 0.3189, 0.5361, 0.8374], ["O", 0.4584, 0.0129, 0.7204]]}, "structure_after_r2scan": {"lattice_angstrom": [[11.541, 0.097, -0.134], [0.097, 11.683, -0.034], [-0.134, -0.034, 11.571]], "sites_fractional": [["O", 0.1755, 0.3607, 0.5486], ["O", 0.2913, 0.0548, 0.515], ["Ga", 0.9799, 0.7679, 0.812], ["O", 0.1502, 0.7455, 0.3257], ["O", 0.055, 0.0425, 0.8736], ["Ga", 0.2904, 0.3759, 0.0384], ["O", 0.5374, 0.7467, 0.3636], ["Be", 0.0599, 0.1175, 0.7527], ["Be", 0.5726, 0.0303, 0.0031], ["O", 0.9519, 0.3492, 0.4268], ["O", 0.3249, 0.6846, 0.8041], ["Be", 0.8457, 0.6596, 0.6709], ["Be", 0.3528, 0.1396, 0.9934], ["Ga", 0.3451, 0.1039, 0.6535], ["O", 0.5872, 0.3661, 0.9519], ["O", 0.6179, 0.6011, 0.5133], ["Ga", 0.9291, 0.2753, 0.8554], ["Ga", 0.8888, 0.1773, 0.1014], ["O", 0.3922, 0.9358, 0.3278], ["Be", 0.9982, 0.9627, 0.1377], ["O", 0.977, 0.9881, 0.2781], ["O", 0.1619, 0.6195, 0.1389], ["Ga", 0.8931, 0.5376, 0.9146], ["O", 0.3525, 0.251, 0.7124], ["Be", 0.1996, 0.3555, 0.2284], ["O", 0.1572, 0.6212, 0.5485], ["O", 0.2152, 0.0837, 0.3027], ["O", 0.7182, 0.4373, 0.1285], ["O", 0.4561, 0.0646, 0.9495], ["Be", 0.1931, 0.6352, 0.269], ["O", 0.6049, 0.7714, 0.14], ["O", 0.6653, 0.0388, 0.9117], ["O", 0.0099, 0.8232, 0.1521], ["Be", 0.0326, 0.3875, 0.0635], ["O", 0.8694, 0.9163, 0.5436], ["O", 0.6268, 0.4021, 0.6246], ["Be", 0.1931, 0.0141, 0.8395], ["Ga", 0.4763, 0.7009, 0.0791], ["Be", 0.9762, 0.8274, 0.5224], ["Ga", 0.4784, 0.2928, 0.8424], ["O", 0.8342, 0.5364, 0.6082], ["Ga", 0.7977, 0.886, 0.6838], ["O", 0.3079, 0.5205, 0.9937], ["Ga", 0.4632, 0.0291, 0.2296], ["Be", 0.9038, 0.4693, 0.7002], ["O", 0.7307, 0.8783, 0.2816], ["Ga", 0.4068, 0.9444, 0.8589], ["Be", 0.379, 0.5069, 0.2597], ["Be", 0.6524, 0.8924, 0.171], ["O", 0.716, 0.3753, 0.3948], ["Ga", 0.841, 0.0884, 0.589], ["O", 0.1562, 0.3408, 0.1026], ["Ga", 0.4867, 0.7069, 0.8333], ["Ga", 0.8265, 0.2583, 0.4334], ["Be", 0.0553, 0.6149, 0.6297], ["O", 0.3769, 0.272, 0.9629], ["Be", 0.0316, 0.8068, 0.2894], ["O", 0.815, 0.0992, 0.4264], ["O", 0.7483, 0.5913, 0.289], ["O", 0.7415, 0.7469, 0.6487], ["Ga", 0.2393, 0.4939, 0.4921], ["O", 0.5461, 0.6451, 0.7042], ["O", 0.4421, 0.1446, 0.344], ["O", 0.0289, 0.5142, 0.7122], ["O", 0.4582, 0.4562, 0.803], ["O", 0.889, 0.8979, 0.8181], ["Ga", 0.7194, 0.4773, 0.5162], ["Ga", 0.202, 0.7596, 0.4764], ["Be", 0.0854, 0.2978, 0.4553], ["Be", 0.1235, 0.0819, 0.986], ["O", 0.571, 0.3021, 0.1853], ["O", 0.9437, 0.7984, 0.3895], ["Ga", 0.1242, 0.0352, 0.5597], ["Be", 0.9213, 0.0194, 0.8994], ["O", 0.2135, 0.432, 0.7983], ["O", 0.8531, 0.412, 0.8115], ["O", 0.1945, 0.0724, 0.7106], ["O", 0.1164, 0.0437, 0.1102], ["O", 0.129, 0.3236, 0.3269], ["Ga", 0.8544, 0.9393, 0.3711], ["Be", 0.2279, 0.0771, 0.1746], ["O", 0.2398, 0.1025, 0.934], ["O", 0.5232, 0.8435, 0.8873], ["O", 0.1097, 0.8775, 0.5345], ["O", 0.9447, 0.217, 0.2456], ["Ga", 0.6055, 0.0647, 0.7651], ["Be", 0.6568, 0.323, 0.0679], ["Be", 0.2854, 0.6282, 0.0818], ["Ga", 0.4701, 0.6172, 0.435], ["O", 0.1002, 0.7354, 0.9142], ["O", 0.8493, 0.1396, 0.8511], ["O", 0.711, 0.0163, 0.6617], ["Ga", 0.6731, 0.7277, 0.288], ["Ga", 0.5062, 0.498, 0.6542], ["O", 0.9858, 0.0682, 0.6529], ["O", 0.5835, 0.0, 0.1342], ["Be", 0.5455, 0.484, 0.9225], ["O", 0.3892, 0.6126, 0.1765], ["Ga", 0.0584, 0.1188, 0.3153], ["O", 0.0701, 0.1585, 0.4696], ["O", 0.593, 0.2222, 0.7508], ["Ga", 0.6326, 0.4328, 0.2646], ["Ga", 0.8414, 0.5277, 0.1736], ["O", 0.3602, 0.7477, 0.4666], ["O", 0.9662, 0.2793, 0.009], ["O", 0.3262, 0.7452, 0.0198], ["O", 0.9752, 0.7267, 0.6437], ["Ga", 0.1994, 0.309, 0.6998], ["O", 0.4993, 0.4952, 0.3296], ["Be", 0.6725, 0.2838, 0.6618], ["O", 0.7389, 0.2119, 0.046], ["Ga", 0.434, 0.2529, 0.2324], ["Be", 0.4287, 0.8232, 0.3822], ["O", 0.9052, 0.0257, 0.0446], ["O", 0.2591, 0.8954, 0.8482], ["Be", 0.3245, 0.0604, 0.3857], ["Ga", 0.0438, 0.6984, 0.0651], ["O", 0.7833, 0.2431, 0.5977], ["O", 0.3925, 0.5166, 0.5445], ["O", 0.2644, 0.5401, 0.341], ["O", 0.893, 0.6217, 0.0532], ["O", 0.3368, 0.3772, 0.2078], ["O", 0.9697, 0.4359, 0.1871], ["O", 0.0623, 0.255, 0.7645], ["O", 0.0393, 0.4747, 0.945], ["O", 0.3534, 0.1236, 0.1365], ["Be", 0.992, 0.3459, 0.2897], ["Be", 0.0904, 0.4727, 0.8245], ["O", 0.8674, 0.6533, 0.8131], ["Be", 0.7496, 0.1355, 0.9381], ["Be", 0.2522, 0.7706, 0.9017], ["Be", 0.6354, 0.6816, 0.6183], ["O", 0.5357, 0.6101, 0.9553], ["Ga", 0.3184, 0.5361, 0.8395], ["O", 0.4591, 0.0121, 0.7197]]}, "run_times": ["r²SCAN and HSE06 on the channel's crystal in our DFT code (8 atoms): 28 s on 16 vCPUs (AMD EPYC).", "melt, quench and vibrations of the glass with PET-MAD, 6 runs (135 atoms): 3,420 to 3,479 s each on 4 vCPUs (AMD EPYC).", "r²SCAN relaxation of the glass in our DFT code, 6 runs (135 atoms): 154 to 451 s each on 16 vCPUs (AMD EPYC).", "levels of the glass in our DFT code, once with HSE06 and twice with dielectric-dependent PBE0, 6 runs (135 atoms): 289 to 646 s each on 16 vCPUs (AMD EPYC, Intel Xeon).", "melt and quench of the insulator on the channel with PET-MAD, 10 runs (289 atoms): 1,224 to 2,544 s each on 16 vCPUs (AMD EPYC).", "r²SCAN relaxation of the stack in our DFT code, 10 runs (289 atoms): 226 to 557 s each on 16 vCPUs (AMD EPYC, Intel Xeon)."]}